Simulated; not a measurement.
{"formula": "Na5TeO6", "space_group": "C2/m", "property": "magnetic ordering temperature, exchange couplings and magnons", "method": {"name": "r²SCAN linear response, with a classical Monte Carlo", "program": "The DFT code and UppASD 6.0.2"}, "notes": ["These values belong to the calculated collinear order, which may well not be the real one, and another order would have others.", "The spins are turned slightly, with all the electrons free to relax, and the energy is mapped on E = −Σ J e·e over pairs of unit vectors, so a positive J favours parallel spins.", "The Curie–Weiss temperature is much rougher than an ordering temperature, and can have the wrong sign where couplings compete.", "A coupling's neighbours are the number of such pairs that an atom of its first site has, on average.", "An element's sites are numbered as they come in the structure.", "The values leave out spin–orbit coupling.", "The remaining notes are on the crystal's structure and ground state.", "Without a U, r²SCAN can turn an insulating oxide or halide with moments into a metal.", "r²SCAN can give a metal moments that are too large, or that the real one lacks, and can choose the wrong order."], "caution": "Some of these results are doubtful; see the notes after them.", "structure": {"cell": {"a": 5.742, "b": 9.836, "c": 5.643, "beta": 111.37}, "sites": [["Na", "2a", 0, 0, 0], ["Na", "4g", 0, 0.323, 0], ["Na", "4h", 0, 0.1687, 0.5], ["Te", "2d", 0, 0.5, 0.5], ["O", "4i", 0.2946, 0, 0.7063], ["O", "8j", 0.211, 0.3604, 0.7179]], "relaxed_in": "r²SCAN", "starting_structure": "a calculated one from the Alexandria database"}, "values": {"curie_temperature_K": 50, "mean_field_temperature_K": 172, "curie_weiss_temperature_K": 172, "model_keeps_the_order": true, "magnon_bandwidth_meV": 353, "spin_wave_stiffness_meV_Å2": 188, "exchange_stiffness_pJ_per_m": 0.51, "mean_spins_with_what_they_induce_μB": {"O1": 0.5}, "chief_couplings": [{"pair": "O1–O1", "distance_Å": 3.29, "neighbours": 1, "J_meV": 3.8}, {"pair": "O1–O1", "distance_Å": 3.34, "neighbours": 1, "J_meV": 3.8}, {"pair": "O1–O1", "distance_Å": 3.87, "neighbours": 1, "J_meV": 35.0}, {"pair": "O1–O1", "distance_Å": 8.11, "neighbours": 2, "J_meV": 0.31}]}, "ground_state": {"method": "r²SCAN", "program": "dft", "energy_above_hull_meV_per_atom": 36, "magnetic_order": "ferromagnetic", "kind_of_order_is_decided_in_this_method": false}, "notes_on_the_results": {"notes": ["No d or f shell in it has a moment of over 0.25 μB, so the model takes the atoms with the largest moments for its spins. Such moments needn't act as rigid spins, so its temperatures may be far off.", "An oxide or a halide without a gap is often a false metal, whose couplings can be far from the real crystal's.", "In this calculation it is a metal. The moment on O2 (0.12 μB) counts as induced, and not as a spin. Induced moments are by Hirshfeld's partitioning.", "All of one atom's couplings add up to: O1 +44.4 meV. The model fades them out between 12 and 24 Å, and each sum is of the faded ones, though the chief couplings are given whole.", "In the model this order is stable against every small turn, so no spiral, canting or other order lies lower.", "Moments this small change their size as they turn, which the model leaves out, so the temperatures may be wrong by a factor of two or more.", "The magnons are from linear spin-wave theory without anisotropy. Their stiffness is the geometric mean of three principal values that run from 110 to 310 meV Å². The higher magnons would be broadened by the electrons' spin flips. The model holds these small moments at a fixed size, so its magnons may be far off.", "The response is on a k-mesh of 600 points, with a smearing of 0.1 eV.", "A metal's distant couplings converge slowly. In our test on 142 metals of up to 16 atoms, by the force theorem, a k-mesh 1.5 times as fine, with the couplings faded out by 36 Å, changed the mean-field temperature by a median 1%. It changed those stiffnesses and magnon speeds that we would give as values by a median 3%, and one in ten by over 14%, and it reversed the order's stability against small turns in 9 of the metals.", "The remaining notes are on the crystal's structure and ground state.", "The magnetic order is undecided, since the lowest states are too close to rank with confidence.", "The ground state's Fermi level lies about 0.2 eV below a gap of about 3.2 eV, with 1 hole between them for every 12 atoms."]}, "run_times": {"this_property": ["r²SCAN single point (12 atoms, 5×5×5 k-mesh, spin-polarised, light settings): 20 s on 4 vCPUs (Intel Xeon).", "r²SCAN single point with exchange couplings (12 atoms, 600 k-points, spin-polarised): 9.1 min on 8 vCPUs (Intel Xeon).", "UppASD, classical Heisenberg Monte Carlo temperature scan with the model's ground state and spin waves (2 spins and 777 couplings per cell, supercells of some thousands of spins): 4.1 min on 2 vCPUs (AMD EPYC).", "Together these used 82 vCPU-minutes."]}}